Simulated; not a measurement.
{"material": "Pnma CoB(001) on Fm-3m TiC(100)", "family": "joints between two conductors", "design": {"substrate": "TiC", "film": "CoB", "fit": 1}, "method": "One abrupt interface between two stoichiometric slabs in vacuum, at 0 K, with the film strained to the substrate. Indices are on the axes of each space group's standard setting. Each crystal was relaxed beforehand in r²SCAN+rVV10 in VASP. The learned potential PET-MAD ranked its faces and endings, and with D3 chose the arrangement, and but for magnetic metals and some other magnets set the film's thinning and inner displacements and each slab's far face, which DFT holds as they are. r²SCAN+rVV10 in our DFT code (PAW, 480 eV, dipole correction) relaxed up to 6 Å on each side of the interface, and the same atoms of each slab alone, for up to three pairs of endings. The values are those of the pair with the highest work of separation less the cost of its two cuts, which is the potential's less what the bare slabs gain in DFT.", "check_against_measurements": {"summary": "The works were compared with published values for 30 pairs. The 6 pairs of solid elements, whose values rest on estimated surface energies, were 0.27 J/m² off (root mean square), but the 24 of a metal on a carbide, nitride or boride, mostly measured as liquid drops and then raised by 28% (the median by which the solid metals' calculated surface energies exceed their liquids' measured surface tensions), were 1.3 J/m² too high on average, and their differences hardly beat predicting none (1.15 against 1.26 J/m²). The work functions of 41 faces, nearly all of elements, were 0.31 eV off, and 0.11 eV too low on average. Works between other compounds, and the distance, are unchecked. About a fifth of the library was added after this comparison: most of its magnets, ordered alloys and semimetals, every crystal of over 24 atoms, and those with Pr, Nd or a noble gas.", "properties": {"work of separation": {"bar": "missed, with an error in a change of 1.18 J/m², against a bar of 0.45 and 1.44 for predicting no change", "least_change_taken_as_resolved": "1.45 J/m²"}, "contact potential": {"bar": "missed, with an error in a change of 0.41 eV, against a bar of 0.30 and 0.82 for predicting no change", "least_change_taken_as_resolved": "0.45 eV"}}}, "warnings": ["Nothing tests how far the two crystals would react in time, or whether this interface could be grown. Other faces, endings or oxygen contents can give very different values."], "substrate": {"formula": "TiC", "space_group": "Fm-3m", "lattice_lengths_A": [4.326, 4.326, 4.326], "face": "(100)", "cells_in_the_ending": 1, "outer_planes_before_relaxing": "TiC, TiC at 2.2 Å", "on_the_relaxed_bare_face": "each element's outermost atom lies at a depth of 0.0 Å for C and 0.1 Å for Ti", "bare_work_function_eV": 4.56}, "film": {"formula": "CoB", "space_group": "Pnma", "lattice_lengths_A": [5.106, 3.041, 3.88], "face": "(001)", "cells_in_the_ending": 1, "outer_planes_before_relaxing": "CoB, CoB at 1.0 Å, CoB at 1.9 Å, CoB at 2.9 Å", "on_the_relaxed_bare_face": "each element's outermost atom lies at a depth of 0.0 Å for Co and 0.1 Å for B", "note": "The lattice lengths are the unstrained crystal's, and the bare levels the strained film's.", "bare_work_function_eV": 4.93}, "fit": "3 cells of CoB(001) on 5 of TiC(100), with [010] along [011], in 46.8 Å² and 132 atoms; the film is strained by +0.6% and −0.1% in the plane and +0.0% along its normal", "values": {"work_of_separation_J_per_m2": 3.57, "shortest_distance_across_A": 1.77, "contact_potential_eV": 0.37}, "standard_errors": {}, "definitions": {"work_of_separation_J_per_m2": "The energy to part the interface into two relaxed slabs, with the film still strained.", "shortest_distance_across_A": "The shortest distance between an atom of the substrate and one of the film.", "contact_potential_eV": "The film's work function less the substrate's, on the bare faces that join."}, "search": ["the learned potential PET-MAD, with D3's dispersion, relaxed 32 placings of 2 pairs of endings, and has a work of separation of 3.85 J/m² for this one", "TiC ends, before relaxing and in one cell of its face, in TiC, TiC at 2.2 Å", "CoB ends, before relaxing and in one cell of its face, in CoB, CoB at 1.0 Å, CoB at 1.9 Å, CoB at 2.9 Å"], "other_endings": ["in the same DFT with CoB ending in another arrangement of the same planes, which ranks 0.57 J/m² behind: contact potential +0.69 eV and work of separation 3.09 J/m², with a bare work function of 5.26 eV for CoB and B–C nearest across (its joined cell's furthest atom, of C, moved 0.80 Å)"], "bonding": "shortest distance across 1.77 Å (B–C, the film's atom first); contacts within 1.17 times their covalent radii and 0.7 Å of both atoms' shortest: B–C 4.3 per nm² at 1.77 Å, Co–C 12.8 per nm² at 1.89–2.07 Å, B–Ti 10.7 per nm² at 2.31–2.70 Å, Co–Ti 4.3 per nm² at 2.55 Å", "structure": {"cell_A": [[3.059, 0.0, 0.0], [0.0, 15.295, 0.0], [0.0, 0.0, 38.4]], "symbols": "Ti C Ti C Ti C Ti C Ti C Ti C Ti C Ti C Ti C Ti C Ti C Ti C Ti C Ti C Ti C Ti C Ti C Ti C Ti C Ti C Ti C Ti C Ti C Ti C Ti C Ti C Ti C Ti C Ti C Ti C B Co Co B B Co Co B B Co Co B B Co Co B B Co Co B B Co Co B B Co Co B B Co Co B B Co Co B B Co Co B B Co Co B B Co Co B B Co Co B B Co Co B B Co Co B B Co Co B B Co Co B B Co Co B", "substrate_atoms": 60, "positions_from_the_learned_potential_A": [[1.53, 1.53, 7.76], [3.06, 0.0, 7.66], [3.06, 0.0, 9.85], [1.53, 1.53, 9.83], [1.53, 1.53, 12.0], [3.06, 15.29, 11.99], [3.06, 0.01, 14.14], [1.53, 1.54, 14.15], [1.53, 1.55, 16.3], [0.0, 0.01, 16.26], [0.0, 15.29, 18.31], [1.53, 1.5, 18.39], [1.53, 4.59, 7.76], [3.06, 3.06, 7.66], [3.06, 3.06, 9.85], [1.53, 4.59, 9.83], [1.53, 4.59, 12.0], [3.06, 3.06, 11.99], [0.0, 3.06, 14.15], [1.53, 4.59, 14.16], [1.53, 4.58, 16.28], [0.0, 3.08, 16.35], [0.0, 3.05, 18.48], [1.53, 4.67, 18.55], [1.53, 7.65, 7.76], [3.06, 6.12, 7.66], [3.06, 6.12, 9.85], [1.53, 7.65, 9.83], [1.53, 7.65, 12.0], [3.06, 6.12, 11.99], [0.0, 6.12, 14.13], [1.53, 7.66, 14.18], [1.53, 7.67, 16.23], [0.0, 6.14, 16.29], [0.0, 6.05, 18.28], [1.53, 7.53, 19.32], [1.53, 10.71, 7.76], [3.06, 9.18, 7.66], [3.06, 9.18, 9.85], [1.53, 10.71, 9.83], [1.53, 10.71, 12.0], [3.06, 9.18, 11.99], [3.06, 9.2, 14.16], [1.53, 10.68, 14.19], [1.53, 10.67, 16.37], [3.06, 9.13, 16.49], [0.0, 9.32, 18.69], [1.53, 10.74, 18.53], [1.53, 13.77, 7.76], [3.06, 12.24, 7.66], [3.06, 12.24, 9.85], [1.53, 13.76, 9.83], [1.53, 13.77, 12.0], [3.06, 12.23, 11.99], [0.0, 12.22, 14.16], [1.53, 13.75, 14.13], [1.53, 13.76, 16.25], [0.0, 12.21, 16.3], [0.0, 12.29, 18.37], [1.53, 13.78, 18.32], [1.53, 7.58, 30.72], [3.06, 8.92, 30.74], [0.0, 6.53, 29.97], [1.53, 5.08, 29.96], [0.0, 9.83, 28.97], [1.53, 8.36, 28.88], [1.53, 5.79, 27.98], [0.0, 7.24, 27.97], [1.53, 7.59, 27.01], [3.06, 9.06, 27.01], [0.0, 6.5, 26.06], [1.53, 5.05, 26.06], [0.0, 9.8, 25.08], [1.53, 8.35, 25.08], [1.53, 5.83, 24.11], [0.0, 7.27, 24.1], [1.53, 7.64, 23.12], [3.06, 9.08, 23.12], [3.06, 6.58, 22.15], [1.53, 5.09, 22.22], [0.0, 9.92, 21.19], [1.53, 8.47, 21.13], [1.53, 5.71, 20.29], [0.0, 7.32, 20.2], [1.53, 2.48, 30.72], [3.06, 3.82, 30.74], [0.0, 1.44, 29.97], [1.53, 15.27, 29.96], [0.0, 4.74, 28.97], [1.53, 3.26, 28.88], [1.53, 0.69, 27.98], [0.0, 2.14, 27.97], [1.53, 2.49, 27.01], [3.06, 3.96, 27.01], [0.0, 1.4, 26.06], [1.53, 15.24, 26.06], [0.0, 4.7, 25.08], [1.53, 3.25, 25.08], [1.53, 0.64, 24.12], [0.0, 2.12, 24.13], [1.53, 2.48, 23.2], [3.06, 3.95, 23.21], [3.06, 1.29, 22.25], [1.53, 15.11, 22.01], [0.0, 4.7, 21.29], [1.53, 3.31, 21.28], [1.53, 1.09, 20.26], [0.0, 2.27, 20.64], [1.53, 12.67, 30.72], [3.06, 14.02, 30.74], [0.0, 11.63, 29.97], [1.53, 10.17, 29.96], [0.0, 14.93, 28.97], [1.53, 13.46, 28.88], [1.53, 10.88, 27.98], [0.0, 12.34, 27.97], [1.53, 12.69, 27.01], [3.06, 14.16, 27.01], [0.0, 11.6, 26.06], [1.53, 10.14, 26.06], [0.0, 14.9, 25.08], [1.53, 13.45, 25.08], [1.53, 10.87, 24.16], [0.0, 12.37, 24.16], [1.53, 12.69, 23.24], [3.06, 14.11, 23.07], [3.06, 11.63, 22.32], [1.53, 10.21, 22.18], [3.06, 14.84, 21.08], [1.53, 13.84, 20.18], [1.53, 11.22, 20.4], [0.0, 12.72, 20.77]], "relaxed_positions_A": [[1.53, 1.53, 7.76], [3.06, 0.0, 7.66], [3.06, 0.0, 9.85], [1.53, 1.53, 9.83], [1.53, 1.53, 12.0], [3.06, 15.29, 11.99], [3.06, 0.0, 14.15], [1.53, 1.53, 14.15], [1.53, 1.53, 16.3], [-0.0, -0.0, 16.28], [-0.0, 15.28, 18.36], [1.53, 1.5, 18.41], [1.53, 4.59, 7.76], [3.06, 3.06, 7.66], [3.06, 3.06, 9.85], [1.53, 4.59, 9.83], [1.53, 4.59, 12.0], [3.06, 3.06, 11.99], [-0.0, 3.05, 14.14], [1.53, 4.59, 14.16], [1.53, 4.58, 16.27], [-0.0, 3.07, 16.34], [-0.0, 3.03, 18.47], [1.53, 4.66, 18.53], [1.53, 7.65, 7.76], [3.06, 6.12, 7.66], [3.06, 6.12, 9.85], [1.53, 7.65, 9.83], [1.53, 7.65, 12.0], [3.06, 6.12, 11.99], [-0.0, 6.11, 14.12], [1.53, 7.66, 14.18], [1.53, 7.66, 16.22], [-0.0, 6.14, 16.29], [-0.0, 6.04, 18.3], [1.53, 7.51, 19.35], [1.53, 10.71, 7.76], [3.06, 9.18, 7.66], [3.06, 9.18, 9.85], [1.53, 10.71, 9.83], [1.53, 10.71, 12.0], [3.06, 9.18, 11.99], [3.06, 9.19, 14.14], [1.53, 10.69, 14.18], [1.53, 10.68, 16.35], [3.06, 9.14, 16.47], [-0.0, 9.32, 18.68], [1.53, 10.73, 18.53], [1.53, 13.77, 7.76], [3.06, 12.24, 7.66], [3.06, 12.24, 9.85], [1.53, 13.76, 9.83], [1.53, 13.77, 12.0], [3.06, 12.23, 11.99], [-0.0, 12.22, 14.16], [1.53, 13.76, 14.15], [1.53, 13.76, 16.27], [-0.0, 12.22, 16.3], [-0.0, 12.29, 18.37], [1.53, 13.78, 18.41], [1.53, 7.63, 30.77], [3.06, 8.98, 30.79], [-0.0, 6.59, 30.02], [1.53, 5.13, 30.02], [-0.0, 9.89, 29.02], [1.53, 8.42, 28.93], [1.53, 5.84, 28.03], [-0.0, 7.3, 28.03], [1.53, 7.65, 27.06], [3.06, 9.12, 27.06], [-0.0, 6.56, 26.11], [1.53, 5.1, 26.11], [0.0, 9.86, 25.13], [1.53, 8.41, 25.13], [1.53, 5.87, 24.16], [-0.0, 7.33, 24.15], [1.53, 7.67, 23.16], [3.06, 9.13, 23.15], [3.06, 6.62, 22.18], [1.53, 5.12, 22.27], [-0.0, 9.92, 21.25], [1.53, 8.49, 21.15], [1.53, 5.68, 20.3], [-0.0, 7.33, 20.22], [1.53, 2.53, 30.77], [3.06, 3.88, 30.79], [-0.0, 1.49, 30.02], [1.53, 15.33, 30.02], [-0.0, 4.79, 29.02], [1.53, 3.32, 28.93], [1.53, 0.75, 28.03], [-0.0, 2.2, 28.03], [1.53, 2.55, 27.06], [3.06, 4.02, 27.06], [-0.0, 1.46, 26.11], [1.53, 15.3, 26.11], [0.0, 4.76, 25.13], [1.53, 3.31, 25.13], [1.53, 0.69, 24.18], [-0.0, 2.19, 24.21], [1.53, 2.53, 23.26], [3.06, 4.02, 23.25], [3.06, 1.4, 22.32], [1.53, 15.23, 22.07], [-0.0, 4.73, 21.32], [1.53, 3.33, 21.36], [1.53, 1.12, 20.28], [-0.0, 2.35, 20.69], [1.53, 12.73, 30.77], [3.06, 14.08, 30.79], [-0.0, 11.69, 30.02], [1.53, 10.23, 30.02], [-0.0, 14.99, 29.02], [1.53, 13.52, 28.93], [1.53, 10.94, 28.03], [-0.0, 12.4, 28.03], [1.53, 12.75, 27.06], [3.06, 14.22, 27.06], [-0.0, 11.66, 26.11], [1.53, 10.2, 26.11], [0.0, 14.96, 25.13], [1.53, 13.5, 25.13], [1.53, 10.93, 24.21], [-0.0, 12.46, 24.19], [1.53, 12.74, 23.25], [3.06, 14.19, 23.01], [3.06, 11.67, 22.34], [1.53, 10.24, 22.24], [3.06, 15.06, 21.05], [1.53, 13.81, 20.3], [1.53, 11.17, 20.39], [-0.0, 12.57, 20.69]], "largest_force_eV_per_A": 0.065}, "run_times": ["structure search with the learned potential PET-MAD and D3 (132 atoms): 225 s on 16 vCPUs (AMD EPYC).", "r²SCAN+rVV10 relaxation of a slab in our DFT code, 5 runs (60 to 132 atoms): 45 to 548 s each on 16 vCPUs (AMD EPYC).", "r²SCAN+rVV10 single point of a slab in our DFT code, 5 runs (60 to 132 atoms): 29 to 189 s each on 16 vCPUs (AMD EPYC)."]}